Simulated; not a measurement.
{"formula": "ZnCr2S4", "space_group": "Fd-3m", "property": "the optical frequencies, with the atoms that move in each", "method": {"name": "lattice dynamics at Γ, starting from the crystal as relaxed in vdW-DF3-opt2", "program": "VASP 6.6.1", "run_in": "vdW-DF3-opt2", "as_run": ["VASP calculated the vibrations at Γ from displacements in vdW-DF3-opt2, for the relaxed crystal, in its magnetic order and averaged over that order's domains."], "in_general": "The harmonic frequencies at the zone centre of the primitive cell are calculated in the ground state's own method and magnetic order, for a metal or an insulator. They leave out the longitudinal shift, anharmonicity and the rest of the zone, so they can't show that a crystal is stable. Against 15 or more crystals' measurements, r²SCAN's and HSE06's highest frequency was typically 2 or 3% off, more if soft. Our DFT code gives the force constants, or VASP the forces on displaced atoms, from which our own scripts take them. The scripts impose the crystal's symmetry and the acoustic sum rule, and find the modes."}, "notes": ["VASP calculated the vibrations at Γ from displacements in vdW-DF3-opt2, for the relaxed crystal, in its magnetic order and averaged over that order's domains."], "structure": {"origin_choice": 2, "cell": {"a": 9.932}, "sites": [["Zn", "8a", 0.125, 0.125, 0.125], ["Cr", "16d", 0.5, 0.5, 0.5], ["S", "32e", 0.2599, 0.2599, 0.2599]], "relaxed_in": "vdW-DF3-opt2", "starting_structure": "a measured one from the Crystallography Open Database"}, "values": {"lowest_optical_vibration_at_Γ_in_cm⁻¹": 113, "highest_vibration_at_Γ_without_the_longitudinal_shift_in_cm⁻¹": 383}, "notes_on_the_results": {"notes": ["Optical vibrations at Γ in cm⁻¹, each with the element that has the largest share of its kinetic energy: 113 (×3, 44% Zn), 131 (×3, 87% Zn), 133 (×3, 57% Cr), 190 (×2, 75% Cr), 239 (×3, 52% Cr), 242 (×3, 100% S), 255 (×2, 100% S), 268 (82% Cr), 288 (×3, 96% S), 303 (×3, 57% S), 309 (×2, 75% S), 326 (×3, 52% Cr), 348 (×3, 91% S), 373 (×3, 66% S), 379 (82% S), 383 (100% S). In a polar crystal these are the transverse frequencies.", "Each element's frequency in cm⁻¹, if one of its atoms moved in every primitive cell, all in step, with the other atoms held, as a root mean square over sites and directions: Zn 167, Cr 248 and S 286. The root mean square of all the frequencies at Γ, with the three acoustic ones as zero, is 261 cm⁻¹."]}, "run_times": {"this_calculation": ["VASP, vdW-DF3-opt2 forces in one displaced cell for Γ phonons, 20 runs (28 atoms, 96 k-points, spin-polarised): 20 to 70 min each on 16 vCPUs, summing to 10 h."]}}